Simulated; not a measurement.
{"material": "I4/mcm CuAl₂(211) on P4/mmm CoPt(001)", "family": "joints between two conductors", "design": {"substrate": "CoPt", "film": "CuAl2", "fit": 1}, "method": "One abrupt interface between two stoichiometric slabs in vacuum, at 0 K, with the film strained to the substrate. Indices are on the axes of each space group's standard setting. Each crystal was relaxed beforehand in r²SCAN+rVV10 in VASP. The learned potential PET-MAD ranked its faces and endings, and with D3 chose the arrangement, and but for magnetic metals and some other magnets set the film's thinning and inner displacements and each slab's far face, which DFT holds as they are. r²SCAN+rVV10 in our DFT code (PAW, 480 eV, dipole correction) relaxed up to 6 Å on each side of the interface, and the same atoms of each slab alone, for up to three pairs of endings. The values are those of the pair with the highest work of separation less the cost of its two cuts, which is the potential's less what the bare slabs gain in DFT.", "check_against_measurements": {"summary": "The works were compared with published values for 30 pairs. The 6 pairs of solid elements, whose values rest on estimated surface energies, were 0.27 J/m² off (root mean square), but the 24 of a metal on a carbide, nitride or boride, mostly measured as liquid drops and then raised by 28% (the median by which the solid metals' calculated surface energies exceed their liquids' measured surface tensions), were 1.3 J/m² too high on average, and their differences hardly beat predicting none (1.15 against 1.26 J/m²). The work functions of 41 faces, nearly all of elements, were 0.31 eV off, and 0.11 eV too low on average. Works between other compounds, and the distance, are unchecked. About a fifth of the library was added after this comparison: most of its magnets, ordered alloys and semimetals, every crystal of over 24 atoms, and those with Pr, Nd or a noble gas.", "properties": {"work of separation": {"bar": "missed, with an error in a change of 1.18 J/m², against a bar of 0.45 and 1.44 for predicting no change", "least_change_taken_as_resolved": "1.45 J/m²"}, "contact potential": {"bar": "missed, with an error in a change of 0.41 eV, against a bar of 0.30 and 0.82 for predicting no change", "least_change_taken_as_resolved": "0.45 eV"}}}, "warnings": ["Nothing tests how far the two crystals would react in time, or whether this interface could be grown. Other faces, endings or oxygen contents can give very different values."], "caution": "Some of these results are doubtful; see the notes after them.", "substrate": {"formula": "CoPt", "space_group": "P4/mmm", "lattice_lengths_A": [2.672, 2.672, 3.711], "face": "(001)", "cells_in_the_ending": 1, "outer_planes_before_relaxing": "Pt, Co at 1.9 Å", "on_the_relaxed_bare_face": "each element's outermost atom lies at a depth of 0.0 Å for Pt and 1.8 Å for Co", "bare_work_function_eV": 5.23}, "film": {"formula": "CuAl2", "space_group": "I4/mcm", "lattice_lengths_A": [5.99, 5.99, 4.791], "face": "(211)", "cells_in_the_ending": 1, "outer_planes_before_relaxing": "CuAl, Al₂ at 0.6 Å, CuAl at 1.1 Å, CuAl at 2.4 Å", "on_the_relaxed_bare_face": "each element's outermost atom lies at a depth of 0.0 Å for Cu and 0.4 Å for Al", "note": "The lattice lengths are the unstrained crystal's, and the bare levels the strained film's.", "bare_work_function_eV": 4.26}, "fit": "2 cells of CuAl₂(211) on 10 of CoPt(001), with [01-1] along [1-10], in 71.4 Å² and 140 atoms; the film is strained by −0.3% and −2.6% in the plane and +1.8% along its normal", "values": {"work_of_separation_J_per_m2": 4.13, "shortest_distance_across_A": 2.43, "contact_potential_eV": -0.97}, "standard_errors": {}, "definitions": {"work_of_separation_J_per_m2": "The energy to part the interface into two relaxed slabs, with the film still strained.", "shortest_distance_across_A": "The shortest distance between an atom of the substrate and one of the film.", "contact_potential_eV": "The film's work function less the substrate's, on the bare faces that join."}, "search": ["the learned potential PET-MAD, with D3's dispersion, relaxed 32 placings of 2 pairs of endings, and has a work of separation of 4.71 J/m² for this one", "CoPt ends, before relaxing and in one cell of its face, in Pt, Co at 1.9 Å", "CuAl₂ ends, before relaxing and in one cell of its face, in CuAl, Al₂ at 0.6 Å, CuAl at 1.1 Å, CuAl at 2.4 Å", "the potential has no spin, and was given Ni in place of Co", "in the search, ferromagnetic CoPt kept its bulk's structure throughout"], "other_endings": ["in the same DFT with CoPt ending in Co, Pt at 1.9 Å, which ranks 0.23 J/m² behind: contact potential −0.22 eV and work of separation 3.97 J/m², with a bare work function of 4.48 eV for CoPt and Al–Co nearest across (its joined cell's furthest atom, of Al, moved 3.07 Å; less sure, for a rearranged joined cell)"], "bonding": "shortest distance across 2.43 Å (Al–Pt, the film's atom first); contacts within 1.17 times their covalent radii and 0.7 Å of both atoms' shortest: Al–Pt 37.8 per nm² at 2.43–2.77 Å, Cu–Pt 7.0 per nm² at 2.65–3.04 Å", "structure": {"cell_A": [[-5.344, 5.344, 0.0], [-8.016, -5.344, 0.0], [0.0, 0.0, 38.4]], "symbols": "Co Pt Co Pt Co Pt Co Pt Co Pt Co Pt Co Pt Co Pt Co Pt Co Pt Co Pt Co Pt Co Pt Co Pt Co Pt Co Pt Co Pt Co Pt Co Pt Co Pt Co Pt Co Pt Co Pt Co Pt Co Pt Co Pt Co Pt Co Pt Co Pt Co Pt Co Pt Co Pt Co Pt Co Pt Co Pt Co Pt Co Pt Co Pt Co Pt Co Pt Cu Al Al Al Al Cu Cu Al Al Al Al Cu Cu Al Al Al Al Cu Cu Al Al Al Al Cu Cu Al Al Al Al Cu Cu Al Al Al Al Cu Cu Al Al Al Al Cu Cu Al Al Al Al Cu Cu Al Al Al Al Cu Cu Al Al Al Al Cu", "substrate_atoms": 80, "positions_from_the_learned_potential_A": [[-10.69, -0.0, 6.65], [-9.35, 1.34, 8.5], [-10.69, -0.0, 10.36], [-9.35, 1.34, 12.21], [-10.69, -0.0, 14.07], [-9.35, 1.34, 15.92], [-10.69, -0.0, 17.78], [-9.35, 1.34, 19.64], [-8.02, -2.67, 6.65], [-6.68, -1.34, 8.5], [-8.02, -2.67, 10.36], [-6.68, -1.34, 12.21], [-8.02, -2.67, 14.07], [-6.68, -1.34, 15.92], [-8.02, -2.67, 17.78], [-6.68, -1.34, 19.64], [-8.02, -0.0, 6.65], [-6.68, 1.34, 8.5], [-8.02, -0.0, 10.36], [-6.68, 1.34, 12.21], [-8.02, -0.0, 14.07], [-6.68, 1.34, 15.92], [-8.02, -0.0, 17.78], [-6.68, 1.34, 19.64], [-8.02, 2.67, 6.65], [-6.68, 4.01, 8.5], [-8.02, 2.67, 10.36], [-6.68, 4.01, 12.21], [-8.02, 2.67, 14.07], [-6.68, 4.01, 15.92], [-8.02, 2.67, 17.78], [-6.68, 4.01, 19.64], [-5.34, -2.67, 6.65], [-4.01, -1.34, 8.5], [-5.34, -2.67, 10.36], [-4.01, -1.34, 12.21], [-5.34, -2.67, 14.07], [-4.01, -1.34, 15.92], [-5.34, -2.67, 17.78], [-4.01, -1.34, 19.64], [-5.34, -0.0, 6.65], [-4.01, 1.34, 8.5], [-5.34, -0.0, 10.36], [-4.01, 1.34, 12.21], [-5.34, -0.0, 14.07], [-4.01, 1.34, 15.92], [-5.34, -0.0, 17.78], [-4.01, 1.34, 19.64], [-5.34, 2.67, 6.65], [-4.01, 4.01, 8.5], [-5.34, 2.67, 10.36], [-4.01, 4.01, 12.21], [-5.34, 2.67, 14.07], [-4.01, 4.01, 15.92], [-5.34, 2.67, 17.78], [-4.01, 4.01, 19.64], [-2.67, -0.0, 6.65], [-1.34, 1.34, 8.5], [-2.67, -0.0, 10.36], [-1.34, 1.34, 12.21], [-2.67, -0.0, 14.07], [-1.34, 1.34, 15.92], [-2.67, -0.0, 17.78], [-1.34, 1.34, 19.64], [-2.67, 2.67, 6.65], [-9.35, -1.34, 8.5], [-2.67, 2.67, 10.36], [-9.35, -1.34, 12.21], [-2.67, 2.67, 14.07], [-9.35, -1.34, 15.92], [-2.67, 2.67, 17.78], [-9.35, -1.34, 19.64], [0.0, 0.0, 6.65], [-6.68, -4.01, 8.5], [0.0, 0.0, 10.36], [-6.68, -4.01, 12.21], [0.0, 0.0, 14.07], [-6.68, -4.01, 15.92], [0.0, 0.0, 17.78], [-6.68, -4.01, 19.64], [-3.85, -0.49, 31.75], [-7.9, 0.87, 31.41], [-7.13, 3.64, 31.24], [-6.19, -1.41, 31.33], [-5.28, 1.27, 30.94], [-4.06, -2.65, 30.72], [-5.42, 3.3, 29.44], [-4.07, -0.64, 29.22], [-7.18, -0.52, 28.94], [-7.67, 2.3, 28.82], [-5.51, -2.9, 28.53], [-5.45, 1.22, 28.29], [-5.46, -0.83, 27.09], [-5.41, 3.29, 26.88], [-3.22, -1.93, 26.57], [-3.72, 0.87, 26.47], [-6.88, 1.01, 26.09], [-5.44, -2.94, 25.97], [-6.84, 3.04, 24.71], [-5.5, -0.79, 24.58], [-4.7, 1.99, 24.23], [-9.1, 2.09, 24.04], [-2.85, -0.3, 24.13], [-6.93, 1.01, 23.29], [-6.8, -1.42, 22.56], [-7.9, 2.68, 21.38], [-5.37, -2.81, 21.27], [-5.36, 0.17, 21.27], [-8.1, 0.02, 21.26], [-4.12, -1.31, 22.57], [-7.86, -3.16, 31.75], [-3.89, 3.54, 31.41], [-11.14, 0.97, 31.24], [-2.18, 1.26, 31.33], [-9.29, -1.41, 30.94], [-0.06, 0.02, 30.72], [-9.43, 0.63, 29.44], [-8.08, -3.31, 29.22], [-3.18, 2.15, 28.94], [-11.68, -0.37, 28.82], [-1.51, -0.23, 28.53], [-9.46, -1.45, 28.29], [-9.47, -3.5, 27.09], [-9.42, 0.62, 26.88], [-7.23, -4.6, 26.57], [-7.73, -1.8, 26.47], [-10.91, -1.63, 26.1], [-1.42, -0.23, 25.97], [-10.85, 0.37, 24.56], [-9.63, -3.43, 24.56], [-8.69, -0.74, 24.05], [-5.16, 4.83, 23.95], [-7.05, -3.07, 24.2], [-10.99, -1.76, 23.37], [-3.3, 1.32, 22.31], [-10.82, -0.24, 21.39], [-1.41, -0.07, 21.7], [-9.2, -2.57, 21.75], [-5.07, 2.92, 21.49], [-7.33, -4.16, 22.14]], "relaxed_positions_A": [[-10.69, 0.0, 6.65], [-9.35, 1.34, 8.5], [-10.69, 0.0, 10.36], [-9.35, 1.34, 12.21], [-10.69, 0.0, 14.07], [-9.35, 1.34, 15.92], [-10.64, 0.05, 17.73], [-9.35, 1.34, 19.66], [-8.02, -2.67, 6.65], [-6.68, -1.34, 8.5], [-8.02, -2.67, 10.36], [-6.68, -1.34, 12.21], [-8.02, -2.67, 14.07], [-6.67, -1.34, 15.93], [-8.03, -2.7, 17.78], [-6.67, -1.35, 19.7], [-8.02, 0.0, 6.65], [-6.68, 1.34, 8.5], [-8.02, 0.0, 10.36], [-6.68, 1.34, 12.21], [-8.02, 0.0, 14.07], [-6.68, 1.33, 15.93], [-8.02, -0.04, 17.75], [-6.69, 1.34, 19.48], [-8.02, 2.67, 6.65], [-6.68, 4.01, 8.5], [-8.02, 2.67, 10.36], [-6.68, 4.01, 12.21], [-8.02, 2.67, 14.07], [-6.68, 4.0, 15.92], [-8.07, 2.74, 17.78], [-6.64, 3.99, 19.7], [-5.34, -2.67, 6.65], [-4.01, -1.34, 8.5], [-5.34, -2.67, 10.36], [-4.01, -1.34, 12.21], [-5.34, -2.67, 14.07], [-4.01, -1.33, 15.91], [-5.33, -2.64, 17.8], [-3.98, -1.3, 19.79], [-5.34, 0.0, 6.65], [-4.01, 1.34, 8.5], [-5.34, 0.0, 10.36], [-4.01, 1.34, 12.21], [-5.34, 0.0, 14.07], [-4.0, 1.33, 15.91], [-5.28, -0.05, 17.8], [-3.98, 1.37, 19.66], [-5.34, 2.67, 6.65], [-4.01, 4.01, 8.5], [-5.34, 2.67, 10.36], [-4.01, 4.01, 12.21], [-5.34, 2.67, 14.07], [-4.01, 4.01, 15.94], [-5.35, 2.64, 17.73], [-4.0, 4.01, 19.39], [-2.67, 0.0, 6.65], [-1.34, 1.34, 8.5], [-2.67, 0.0, 10.36], [-1.34, 1.34, 12.21], [-2.67, 0.0, 14.07], [-1.34, 1.33, 15.89], [-2.65, 0.0, 17.82], [-1.33, 1.33, 19.81], [-2.67, 2.67, 6.65], [-9.35, -1.34, 8.5], [-2.67, 2.67, 10.36], [-9.35, -1.34, 12.21], [-2.67, 2.67, 14.07], [-9.35, -1.34, 15.91], [-2.62, 2.58, 17.76], [-9.36, -1.37, 19.57], [0.0, 0.0, 6.65], [-6.68, -4.01, 8.5], [0.0, 0.0, 10.36], [-6.68, -4.01, 12.21], [0.0, 0.0, 14.07], [-6.68, -4.01, 15.92], [-0.09, 0.04, 17.77], [-6.7, -4.03, 19.56], [-3.87, -0.52, 31.79], [-7.91, 0.84, 31.44], [-7.14, 3.6, 31.27], [-6.2, -1.45, 31.36], [-5.29, 1.23, 30.97], [-4.08, -2.68, 30.75], [-5.44, 3.27, 29.47], [-4.08, -0.67, 29.25], [-7.2, -0.56, 28.97], [-7.68, 2.27, 28.85], [-5.53, -2.94, 28.56], [-5.46, 1.19, 28.32], [-5.47, -0.87, 27.13], [-5.42, 3.26, 26.91], [-3.23, -1.96, 26.6], [-3.73, 0.83, 26.51], [-6.9, 0.99, 26.11], [-5.46, -2.95, 25.99], [-6.85, 3.03, 24.74], [-5.5, -0.81, 24.59], [-4.71, 2.01, 24.24], [-9.12, 2.13, 24.05], [-2.88, -0.33, 24.17], [-6.96, 1.01, 23.36], [-6.79, -1.39, 22.57], [-7.82, 2.61, 21.45], [-5.39, -2.86, 21.34], [-5.43, 0.32, 21.35], [-8.12, 0.02, 21.28], [-4.09, -1.24, 22.49], [-7.87, -3.2, 31.79], [-3.9, 3.51, 31.44], [-11.15, 0.93, 31.27], [-2.19, 1.23, 31.36], [-9.3, -1.44, 30.97], [-0.07, -0.01, 30.75], [-9.44, 0.6, 29.47], [-8.09, -3.34, 29.25], [-3.19, 2.12, 28.97], [-11.69, -0.4, 28.85], [-1.52, -0.26, 28.56], [-9.47, -1.48, 28.32], [-9.48, -3.54, 27.13], [-9.43, 0.59, 26.91], [-7.24, -4.63, 26.6], [-7.74, -1.84, 26.51], [-10.91, -1.64, 26.12], [-1.43, -0.26, 26.01], [-10.85, 0.37, 24.64], [-9.63, -3.45, 24.55], [-8.7, -0.72, 24.1], [-5.16, 4.82, 24.01], [-7.04, -3.1, 24.17], [-11.0, -1.72, 23.39], [-3.28, 1.38, 22.34], [-10.87, -0.29, 21.31], [-1.49, -0.14, 21.82], [-9.16, -2.51, 21.83], [-4.94, 3.07, 21.49], [-7.37, -4.21, 22.12]], "largest_force_eV_per_A": 0.072}, "notes_on_the_results": {"warnings": ["The joined cell has rearranged, moving an atom of Cu in CuAl₂ by 2.0 Å, and another search could end elsewhere."]}, "run_times": ["structure search with the learned potential PET-MAD and D3 (140 atoms): 294 s on 16 vCPUs (AMD EPYC).", "r²SCAN+rVV10 relaxation of a slab in our DFT code, 5 runs (60 to 140 atoms): 98 to 3,594 s each on 16 vCPUs (Intel Xeon).", "r²SCAN+rVV10 single point of a slab in our DFT code, 2 runs (140 atoms): 1,192 to 1,807 s each on 60 vCPUs (Intel Xeon).", "r²SCAN+rVV10 single point of a slab in our DFT code, 3 runs (60 to 80 atoms): 88 to 208 s each on 16 vCPUs (Intel Xeon)."]}